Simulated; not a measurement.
{"formula": "Mn3O2F4", "space_group": "C2", "property": "magnetic ordering temperature, exchange couplings and magnons", "method": {"name": "r²SCAN+U (U = 1.7 eV on Mn) fit to collinear orders' energies, with a classical Monte Carlo", "program": "The DFT code and UppASD 6.0.2", "known_error": "On oxides and fluorides with a U it was mostly too low, and came within a quarter of the measured ordering temperature for 7 of 9 in our first test but only 1 of 11 in a second, where it gave 0.1 to 2 times the measured one, and it was far too high for a ferromagnetic iodide."}, "notes": ["The couplings are from the energies of collinear orders, with the relaxed crystal held. 23 runs were made, in cells of up to 36 atoms. The k-meshes have 48 to 96 points.", "The Curie–Weiss temperature is much rougher than an ordering temperature, and can have the wrong sign where couplings compete.", "A coupling's neighbours are the number of such pairs that an atom of its first site has, on average.", "With a U the couplings and magnons may still be too strong. Classical spins order too low, which can hide that in the temperature.", "An element's sites are numbered as they come in the structure.", "The remaining notes are on the crystal's structure and ground state.", "In our tests on five chlorides and bromides, the gap in r²SCAN with a U was up to 1.5 eV too narrow. We have tested no fluoride, whose gap may be several eV too narrow.", "r²SCAN+U can choose the wrong magnetic order, or give one to a crystal that really has none."], "caution": "Some of these results are doubtful; see the notes after them.", "values": {"curie_temperature_K": 255, "mean_field_temperature_K": 473, "curie_weiss_temperature_K": 465, "model_keeps_the_order": true, "magnon_bandwidth_meV": 113, "spin_wave_stiffness_meV_Å2": 43, "exchange_stiffness_pJ_per_m": 2.1, "mean_spins_with_what_they_induce_μB": {"Mn1": 5.0, "Mn2": 5.0, "Mn3": 4.0, "Mn4": 4.0}, "chief_couplings": [{"pair": "Mn1–Mn3", "distance_Å": 3.14, "neighbours": 2, "J_meV": 20.7}, {"pair": "Mn2–Mn4", "distance_Å": 3.15, "neighbours": 2, "J_meV": 19.8}, {"pair": "Mn3–Mn4", "distance_Å": 3.36, "neighbours": 1, "J_meV": 26.0}, {"pair": "Mn3–Mn4", "distance_Å": 3.36, "neighbours": 1, "J_meV": 19.5}, {"pair": "Mn4–Mn4", "distance_Å": 3.37, "neighbours": 1, "J_meV": -16.8}, {"pair": "Mn2–Mn3", "distance_Å": 3.49, "neighbours": 2, "J_meV": 23.4}, {"pair": "Mn2–Mn3", "distance_Å": 3.71, "neighbours": 2, "J_meV": 5.1}, {"pair": "Mn2–Mn3", "distance_Å": 3.91, "neighbours": 2, "J_meV": 9.7}, {"pair": "Mn1–Mn4", "distance_Å": 3.55, "neighbours": 2, "J_meV": 53.9}, {"pair": "Mn1–Mn4", "distance_Å": 3.68, "neighbours": 2, "J_meV": -16.8}, {"pair": "Mn1–Mn4", "distance_Å": 3.7, "neighbours": 2, "J_meV": 22.1}, {"pair": "Mn1–Mn4", "distance_Å": 3.83, "neighbours": 2, "J_meV": 3.7}]}, "structure": {"cell": {"a": 6.579, "b": 6.572, "c": 9.642, "beta": 91.41}, "sites": [["Mn", "2a", 0, 0.0016, 0], ["Mn", "2b", 0, 0.5, 0.5], ["Mn", "4c", 0.0061, 0.9645, 0.6756], ["Mn", "4c", 0.03, 0.5034, 0.1742], ["O", "4c", 0.0135, 0.6783, 0.329], ["O", "4c", 0.1823, 0.9879, 0.8323], ["F", "2a", 0, 0.3159, 0], ["F", "2a", 0, 0.6953, 0], ["F", "4c", 0.0075, 0.265, 0.3398], ["F", "4c", 0.1875, 0.9677, 0.4863], ["F", "4c", 0.2277, 0.9922, 0.1638]], "relaxed_in": "r²SCAN+U (U = 1.7 eV on Mn)", "starting_structure": "a calculated one from the Materials Project"}, "ground_state": {"method": "r²SCAN+U", "program": "dft", "energy_above_hull_meV_per_atom": 39, "magnetic_order": "ferromagnetic"}, "notes_on_the_results": {"notes": ["They are fitted to E = −Σ J e·e over pairs of unit vectors, so a positive J favours parallel spins. There are 16 couplings, out to 3.9 Å, which take in those of longer bonds. Of the couplings, 4 are too small to tell from none, and taken as none. The fit misses the energies by 1.9 meV per spin, where those energies span 97 meV per spin. So large a misfit could hide weak couplings that matter, so the results are rough.", "All of one atom's couplings add up to: Mn1 +167, Mn2 +116, Mn3 +104, Mn4 +111 meV.", "In the model this order is stable against every small turn, so no spiral, canting or other order lies lower.", "The magnons are from linear spin-wave theory without anisotropy. Their stiffness is the geometric mean of three principal values that run from 11 to 130 meV Å².", "With the same couplings, quantum spins that all had one S would have mean-field and Curie–Weiss temperatures (S + 1)/S times as large as these classical ones. But the model's moments differ in size, and if the real spins do too, no such factor holds.", "The remaining notes are on the crystal's structure and ground state.", "Another structure of this formula, one from the Materials Project in space group P4_2/mnm, lies 9 meV per atom below the crystal."]}, "run_times": {"this_property": ["r²SCAN+U single point, 23 runs (spin-polarised): from 13 s (18 atoms, 96 k-points) to 2.2 min (36 atoms, 48 k-points) on 16 vCPUs, summing to 13 min.", "UppASD, classical Heisenberg Monte Carlo temperature scan with the model's ground state and spin waves (6 spins and 23 couplings per cell, supercells of some thousands of spins): 16 s on 16 vCPUs (Intel Xeon).", "Together these used 3.5 vCPU-hours."]}}